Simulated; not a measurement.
{"film": "Mo", "face": "Mo(110)", "precursor": "MoCp2Cl2", "co_reactants": ["H2O"], "abbreviations": {"CpH": "cyclopentadiene, C5H6", "Cp": "cyclopentadienyl, C5H5"}, "about": "A calculated cycle of thermal atomic layer deposition (ALD), in growth on one face of the film itself, so it says nothing of nucleation on another material. Its values are calculated, and use a measurement only where they say so. The precursor and the process may never have been tried, and volatility wasn't calculated. * marks an adsorbed species, (g) a gas and (s) a solid. Formulas show which atoms are joined, and no multiple bonds.", "caveat": "In rev-vdW-DF2's tests of this slab with Cl, CO and an adatom, a finer k-mesh than the energies' moved an energy of adsorption by up to 0.03 eV (1.5%), a wider cell (where the site was the same) by 0.02 eV (0.8%), and more held layers by 0.02 eV (0.9%), where the percentages are of those energies' mean size. ", "series": ["Thermal ALD on Mo(110) with H2O, in which the metal's precursor changes", "Thermal ALD on Mo(110) from MoCp2Cl2, in which the co-reactant changes", "Thermal ALD from MoCp2Cl2 and H2O, in which the film or its face changes"], "conditions": "MoCp2Cl2 at 10 Pa for 2 s, then H2O at 100 Pa for 10 s, each followed by 5 s in vacuum.", "method": {"slab": "The slab was cut from the crystal at rev-vdW-DF2's lattice (a = 3.149 Å), and is 6.7 Å thick, with its lowest 50% of atoms held.", "dft": "Plane-wave PAW DFT in our DFT code. Each adsorbed fragment and each step was calculated alone on a slab about 11 to 14 Å wide. Learned potentials proposed poses and paths, and rev-vdW-DF2 gave the structures and the adsorbates' harmonic vibrations. r²SCAN+rVV10, optB88-vdW and RPBE are single points on those. optB88-vdW is close kin to rev-vdW-DF2, so their agreement shows little. RPBE has no dispersion, and can leave a molecule unbound on those structures, which acts as a false barrier to its landing, so its kinetics means little for bulky precursors.", "network": "The steps were listed by rule: the loss of each ligand, the scissions of small fragments, chosen transfers of H and of ligands, and the ways to volatile products. A step outside that list may be faster. A metal complex or silane that any of our cycles doses is taken only in the pose in which it lands, even where a step makes it on the face. Some have a form that is lower by 0.2 to about 2 eV, so such a step can be far too slow. A larger ligand breaks down only by the one or two routes that a rough search with the learned potential PET-MAD found easiest, and takes H in one order. That choice matters: for one Ru precursor, adding other cycles' carbon fragments cut the growth 7 to 600 times, and the precursor's own deposition thousands of times.", "rates": "Harmonic transition-state theory, on the adsorbates' own modes less a saddle's lowest, with those under 50 cm⁻¹ raised to that, and ideal gases with their full entropy. There's no tunnelling, and equivalent paths count once. Diffusion and a molecule's landing in its adsorbed state are assumed to have no barrier. An atom joins or leaves a solid, with no barrier, as a bare adatom. On a flat face a lone one usually lies well above the solid, so the last ligand may leave more easily at a real step or island. A metal atom can also do so with one of the face's O, as at a kink, and in a further run with one halogen. Either can give etching, which may or may not be real. Where DFT's layers of a compound film's own elements, or of Al or Zn, gather into islands, atoms also pass straight between those and the solids, which can speed etching as well as growth, though a step's values are a lone adatom's. Other atoms first have to leave theirs.", "simulation": "Our own mean-field rate equations, with 15 sites a nm² and nothing fitted to measurements, ran from the clean face for up to 100 cycles. Residues can go on building up for thousands, so even a growth that isn't marked as still changing may later fall, or stop. By-products never return, one with a metal, Si or B but no C or H leaves no faster than its vapour pressure in that functional allows (where it isn't also a reactant, and the calculated solids and 100 Pa of O2 can make it up; RPBE's is often many powers of ten above the others', and can give false etching), and the face keeps its structure. In a cycle, residues stay on top and block the face, and a solid that their chemical potentials favour is only noted. The precursor was also run by itself, on the steps that all its cycles on this face share, and once more with its metal's carbides, nitrides, oxides and phosphides free to grow and one atomic layer of the film within reach. Any carbon of its own can also become graphite, with no barrier, in a third such run, and in no other. In those three its own O, and its N except on a nitride, are crowded as its other fragments are. No other solid has a surface of its own, so the model can miss the growth of an oxide that ends a real window. The cycles ended sooner only where they repeated exactly, or were very slow to integrate. Any others are marked as still changing if their deposit varied by over 5% plus 0.005 atoms a nm² in the last 30, unless they swing. A swing's mean can depend on the time steps. Bare foreign adatoms that are under 1e-20 a site name no solid, unless the face also holds islands of them, or bare carbon chains.", "crowding": "A fragment's binding weakens as in DFT's layers of it, or of one with the same two or more atoms other than H, and steeply beyond the densest, which a small cell can make too sharp for a large ligand. Any other, and NH3, is raised by the layer's spreading pressure times its van der Waals footprint, and if it's volatile by at most its binding. Any attraction in DFT's layers is left out, unless single atoms gather into islands. A gas with a calculated vapour pressure counts as volatile above 1e-4 Pa, a sharp switch that can itself start or stop the growth. Only this cycle's own layers lend their curves, so another cycle on this face may crowd the same fragment differently. A molecule that may lie on top of the layer takes almost no room, so one that evaporates slowly can pile up past a layer. A metal complex's saddle is raised as its reactants are, and any other by the mean of its two sides. There are no hydrogen bonds between unlike species, so NH3 and H2O are hindered too much. In 5678 of our rev-vdW-DF2 calculations of a fragment or a saddle in a layer of another, made after this rule was chosen, the mean rise was 0.52 eV, and 0.80 eV by this rule, whose mean error was 0.50 eV (77% of the rises' mean size). 40% of those layers were of O, CO, Cl or F, and 75% on pure metals. A full layer can jam, since a step's products need their whole size in it, which can give a false lack of growth. Growth can be very sensitive to those sizes: making one residue 7% smaller cut one cycle's a hundredfold, and giving fragments that differ only in H their own sizes, in place of one, moved some onsets by over 200 K, in several functionals alike. The model also assumes that H crowds only H, that bare metal atoms crowd only each other, that a co-reactant's own O, N, halogen, Si, B, Al or Zn species crowd only each other (but for O beside a halide or oxide precursor), and that all the rest crowd each other. In DFT's layers those groups do crowd each other. The assumption stands in for a real layer's defects and for reactions on top of it, so the groups' amounts can add up to more than a real face holds. One further run has a single group. Where a layer was calculated in two cells, and its lone fragment binds more strongly in the wider one than in the narrower, that gain is left out, as is any smaller repulsion."}, "checks_against_measurements": ["This model missed our pass mark against published processes (70% of each outcome right, and temperatures within 50 K, better than guessing their median and 75% in order). So did an earlier version, whose cases guided its changes. It ran at its own doses, on flat faces, and is fitted to no case, but wasn't built blind to any. Growth counted, self-limited or not, at any temperature that the paper tried, unless one foreign solid stayed favoured. The figures are rev-vdW-DF2's. Its new cases are too few for a pass. Of 6 processes that grew the metal, it grew it in 3, but all of those are just old cases with one more dose. In 6 that grew an oxide or a nitride, it grew no metal, but nothing else either. For 7 precursors, its temperatures of decomposition were a mean 219 K from the published ones (42% of the absolute temperature; +162 K with its sign), or 120 K (23%; +40 K) if their carbon can become graphite, against 85 K for guessing their median. Many of the published ones are only upper bounds, and one is disputed. On the old cases, which are no test of the changes, it grew the metal in 19 of the 24 that did (RPBE in 4, and rev-vdW-DF2 in 2 if every adsorbate crowds every other), and wrongly in 3 of the 11 that didn't. It was off by 78 K (16%; +58 K) in 18 lowest reported temperatures of growth, against 47 K for guessing, and by 267 K (50%; +255 K) in 8 of decomposition, or 126 K (24%; +37 K) with graphite, against 86 K. Temperatures outside 50 to 650 °C count as those ends, and without graphite 9 of the 15 precursors didn't decompose below 650 °C. Most of the processes that grew the metal burn the ligands of Ru, Rh or Ir, and none confirms the model's growth from a chloride, or of a silicide or an aluminide.", "Against the tabulated enthalpies of 26 whole reactions of 12 precursors (halides, carbonyls and RuO₄), for each molecule of precursor, the mean absolute error was 1.57 eV (47% of the mean size) in rev-vdW-DF2, 1.59 (47%) in r²SCAN+rVV10, 1.94 (57%) in optB88-vdW and 1.76 (52%) in RPBE. Every one was too far uphill in every method, so the methods' spread doesn't show this error. VASP repeated three of them in all but RPBE, and was a further 0.05 to 0.36 eV uphill (2% to 13% of the error). In rev-vdW-DF2, 93 differences between them of over 0.3 eV (5.1 on average) were 15% off, and 95% had the right sign. So rev-vdW-DF2 missed our pass mark (0.5 eV and 15%). For 3 that burn two precursors' ligands, the mean absolute error was 5.53 eV (8.9% of the mean size) in rev-vdW-DF2, 4.46 (7.1%) in r²SCAN+rVV10, 5.67 (9.1%) in optB88-vdW and 4.88 (7.8%) in RPBE. So rev-vdW-DF2 missed our pass mark (the same).", "Against 15 barriers of small molecules on Ru, Rh, Ir and NiAl, derived from measurements (three are those of functionals that match molecular beams, one of them RPBE), the mean absolute error was 0.41 eV (46% of the mean size) in rev-vdW-DF2, 0.50 (55%) in r²SCAN+rVV10, 0.35 (39%) in optB88-vdW and 0.16 (18%) in RPBE. On average rev-vdW-DF2 put the 7 from the gas 0.56 eV (77%) too low, the 5 splittings on the surface 0.29 eV (31%) too low and the 3 recombinations 0.28 eV (22%) too high. In rev-vdW-DF2, 29 differences between them of over 0.2 eV (0.87 on average) were 58% off, and 86% had the right sign. So rev-vdW-DF2 missed our pass mark (0.2 eV and 25%, with differences under 50% off and 85% right in sign). RPBE met it. Trends between faces are barely tested. No measured case had a halogen, a precursor or a large ligand, or was on Mo or a silicide.", "Against 9 binding energies of H, O and small molecules on Ru, Rh and Ir, derived from measurements, the mean absolute error was 0.33 eV (29% of the mean size) in rev-vdW-DF2, 0.49 (43%) in r²SCAN+rVV10, 0.33 (29%) in optB88-vdW and 0.29 (25%) in RPBE. In rev-vdW-DF2, all of them were too strong. RPBE's error is mostly that of NH₃ and two alkanes, which it binds too weakly or not at all. In rev-vdW-DF2, 7 differences between them of over 0.2 eV (0.61 on average) were 25% off, and 100% had the right sign. So rev-vdW-DF2 missed our pass mark (0.2 eV and 25%, with differences under 50% off and 85% right in sign). Trends between faces are barely tested. No measured case had a halogen, a precursor or a large ligand, or was on Mo or a compound."], "this_network": {"fragments": 85, "steps": {"with a saddle": 116, "with no saddle on their lowest proposed path": 4, "with an estimated top": 7, "dropped, since a fragment of theirs falls apart by itself": 1, "left out for want of a value": 1}, "layers": 13, "left_out": ["MoCl* + H* → Mo* + HCl*"]}, "how_steps_are_given": "Each functional's list is the reaction energy and the barrier (electronic, in eV), and log10 of the rate constant per second at 200, 300 and 400 °C. All are for the bare face, and count from reactants that lie apart, so crowding changes them. A rate is the constant times each reactant's coverage, and a landing's is for one site at its dose's pressure. The bonds and the prefactor are rev-vdW-DF2's, and the prefactor goes with the electronic barrier at 300 °C. The lists of fastest steps rank only scissions, chosen transfers and desorption, and not additions or most other reverse steps, which may be faster.", "cycle": {"simulation": "rev-vdW-DF2's at 400 °C", "outcome": "no growth of Mo, with solid MoO2 favoured", "route": "A closed route for one unit of film, which doesn't run at any useful rate. It's pieced together from the commonest steps in any of that simulation's cycles, with a preference for taking up a co-reactant and for ordinary by-products.", "net": {"reaction": "MoCp2Cl2(g) + 5/4 H2O(g) → Mo(s) + 7/4 CpH(g) + 5/4 CO(g) + 2 HCl(g)", "electronic energy, and free energy at 200, 300 and 400 °C with each gas at 1 bar, in eV": {"rev-vdW-DF2": [3.14, 0.67, 0.23, -0.21], "r²SCAN+rVV10": [3.51, 1.04, 0.6, 0.16], "optB88-vdW": [3.13, 0.65, 0.21, -0.22], "RPBE": [2.21, -0.26, -0.7, -1.14]}, "agreement": "The functionals disagree on the sign at 300 °C, where they differ by up to 1.30 eV, or 299% of its mean size.", "by_other_methods": {"about": "Enthalpy at 298 K, partly from measurement. The gases and the solid's free atoms are in each method, in Gaussians, with rev-vdW-DF2's vibrations. The atoms condense by their elements' measured enthalpies of sublimation (CRC Handbook, 2000), and a compound forms from its elements in rev-vdW-DF2. It has no spin–orbit coupling, whose lowering of a heavy atom would put deposition further downhill. No rate or simulation uses it. Against the tabulated enthalpies of 12 reductions of gaseous halides and oxides by H₂, the mean absolute error was 0.46 eV (20% of the mean size) in ωB97M-V, 0.55 (23%) in ωB97M(2) and 0.35 (15%) in CCSD(T). So ωB97M-V missed our pass mark (0.5 eV and 15%). On the 26 reactions by which the slabs' methods were checked, the mean absolute error was 0.72 eV (21% of the mean size) in ωB97M-V, 0.85 (25%) in ωB97M(2) and 0.32 (9.4%) in CCSD(T). On the 3 that burn ligands, the mean absolute error was 1.68 eV (2.7% of the mean size) in ωB97M-V, 1.68 (2.7%) in ωB97M(2) and 0.32 (2.1%) in CCSD(T) (on the 1 that gave a value). No scored case had Rh or Ir.", "enthalpy_at_25_°C_eV": {"CCSD(T)": 2.14, "ωB97M-V": 1.85, "ωB97M(2)": 2.56}}}, "doses": [{"dose": "MoCp2Cl2", "sum": "MoCp2Cl2(g) + 1/2 H* → Mo(s) + 7/4 CpH(g) + 5/8 C2* + 2 Cl*", "steps": [{"step": "MoCp2Cl2(g) → MoCp2Cl2*", "rev-vdW-DF2": [-3.28, 0.0, 3.7, 3.6, 3.6], "r²SCAN+rVV10": [-3.61, 0.0, 3.7, 3.6, 3.6], "optB88-vdW": [-3.09, 0.0, 3.7, 3.6, 3.6], "RPBE": [-0.93, 0.0, 3.7, 3.6, 3.6]}, {"step": "MoCp2Cl2* → MoCp2* + 2 Cl*, with no saddle by assumption", "note": "Many starts of MoCp2Cl2* fell apart as they relaxed on the learned potential PET-MAD, so the simulation lets it split and rejoin with no saddle, beside any path that has one. DFT didn't test that.", "reaction_energy_eV": {"rev-vdW-DF2": -3.55, "r²SCAN+rVV10": -3.77, "optB88-vdW": -3.45, "RPBE": -3.28}}, {"step": "MoCp2* → Mo(Cp)* + (Cp)*", "rev-vdW-DF2": [-0.1, 0.43, 8.1, 9.0, 9.7], "r²SCAN+rVV10": [-0.09, 0.48, 7.5, 8.6, 9.3], "optB88-vdW": [-0.06, 0.29, 9.6, 10.3, 10.8], "RPBE": [0.15, 0.16, 11.0, 11.4, 11.8], "bonds_at_the_saddle": "Mo–C 3.42 Å", "log10_prefactor": 12.8}, {"step": "Mo(Cp)* → Mo* + (Cp)*", "rev-vdW-DF2": [-0.03, 0.15, 11.0, 11.3, 11.5], "r²SCAN+rVV10": [-0.05, 0.18, 10.7, 11.1, 11.3], "optB88-vdW": [-0.07, 0.11, 11.4, 11.7, 11.9], "RPBE": [-0.12, 0.11, 11.4, 11.6, 11.8], "bonds_at_the_saddle": "Mo–C 3.27 Å", "log10_prefactor": 12.6}, {"step": "(Cp)* → CHCHCHCHCH*", "times": "1/4", "rev-vdW-DF2": [-0.53, 0.63, 6.7, 7.8, 8.6], "r²SCAN+rVV10": [-0.61, 0.65, 6.6, 7.7, 8.5], "optB88-vdW": [-0.52, 0.66, 6.4, 7.6, 8.4], "RPBE": [-0.46, 0.69, 6.2, 7.4, 8.2], "bonds_at_the_saddle": "C–C 2.00 Å", "log10_prefactor": 13.4}, {"step": "CHCHCHCHCH* → CHCHCCHCH* + H*", "times": "1/4", "rev-vdW-DF2": [-0.44, 0.43, 10.5, 11.0, 11.4], "r²SCAN+rVV10": [-0.53, 0.4, 10.7, 11.2, 11.6], "optB88-vdW": [-0.42, 0.48, 9.9, 10.5, 11.0], "RPBE": [-0.38, 0.49, 9.8, 10.5, 10.9], "bonds_at_the_saddle": "C–H 1.54 Å", "log10_prefactor": 14.8}, {"step": "CHCHCCHCH* → CHCHCCH* + CH*", "times": "1/4", "rev-vdW-DF2": [-0.7, 0.56, 7.8, 8.7, 9.4], "r²SCAN+rVV10": [-0.83, 0.51, 8.3, 9.2, 9.8], "optB88-vdW": [-0.64, 0.67, 6.5, 7.7, 8.6], "RPBE": [-0.72, 0.61, 7.2, 8.2, 9.0], "bonds_at_the_saddle": "C–C 1.90 Å", "log10_prefactor": 13.6}, {"step": "CHCHCCH* → C2H2* + CHC*", "times": "1/4", "rev-vdW-DF2": [-0.95, 0.41, 8.9, 9.6, 10.1], "r²SCAN+rVV10": [-1.09, 0.4, 9.0, 9.7, 10.2], "optB88-vdW": [-0.95, 0.46, 8.4, 9.2, 9.8], "RPBE": [-0.97, 0.46, 8.4, 9.2, 9.8], "bonds_at_the_saddle": "C–C 1.85 Å", "log10_prefactor": 13.2}, {"step": "C2H2* → CHC* + H*", "times": "1/4", "rev-vdW-DF2": [-0.03, 1.07, 3.5, 5.3, 6.5], "r²SCAN+rVV10": [-0.08, 1.12, 3.0, 4.8, 6.1], "optB88-vdW": [-0.01, 1.1, 3.2, 5.0, 6.3], "RPBE": [0.01, 1.12, 3.0, 4.9, 6.2], "bonds_at_the_saddle": "C–H 1.69 Å", "log10_prefactor": 14.7}, {"step": "CHC* → C2* + H*", "times": "1/2", "rev-vdW-DF2": [-0.15, 1.0, 3.8, 5.5, 6.6], "r²SCAN+rVV10": [-0.21, 1.02, 3.6, 5.3, 6.5], "optB88-vdW": [-0.14, 1.05, 3.3, 5.1, 6.3], "RPBE": [-0.1, 1.05, 3.3, 5.0, 6.3], "bonds_at_the_saddle": "C–H 1.39 Å", "log10_prefactor": 14.3}, {"step": "CH* → C* + H*", "times": "1/4", "rev-vdW-DF2": [-0.01, 1.11, 2.3, 4.2, 5.5], "r²SCAN+rVV10": [-0.03, 1.18, 1.5, 3.5, 4.9], "optB88-vdW": [0.04, 1.17, 1.6, 3.6, 5.0], "RPBE": [0.16, 1.24, 0.9, 3.0, 4.5], "bonds_at_the_saddle": "C–H 1.53 Å", "log10_prefactor": 13.9}, {"step": "(Cp)* + H* → CpH*", "times": "7/4", "rev-vdW-DF2": [0.68, 0.93, 3.5, 5.2, 6.4], "r²SCAN+rVV10": [0.73, 0.98, 2.9, 4.7, 6.0], "optB88-vdW": [0.66, 0.98, 3.0, 4.7, 6.0], "RPBE": [0.63, 0.95, 3.3, 5.0, 6.2], "bonds_at_the_saddle": "C–H 1.48 Å", "log10_prefactor": 13.3}, {"step": "CpH* → CpH(g)", "times": "7/4", "rev-vdW-DF2": [2.52, 2.52, -8.9, -4.2, -0.9], "r²SCAN+rVV10": [2.81, 2.81, -12.0, -6.7, -3.1], "optB88-vdW": [2.36, 2.36, -7.2, -2.8, 0.3], "RPBE": [1.12, 1.12, 6.1, 8.1, 9.6], "log10_prefactor": 18.0}, {"step": "2 C* → C2*", "times": "1/8", "rev-vdW-DF2": [-0.13, 1.65, -4.3, -1.3, 0.9], "r²SCAN+rVV10": [-0.1, 1.72, -5.0, -1.9, 0.4], "optB88-vdW": [-0.21, 1.57, -3.5, -0.6, 1.4], "RPBE": [-0.35, 1.39, -1.5, 1.1, 2.8], "bonds_at_the_saddle": "C–C 2.06 Å", "log10_prefactor": 13.2}, {"step": "Mo* → Mo(s)", "reaction_energy_eV": {"rev-vdW-DF2": -1.12, "r²SCAN+rVV10": -1.18, "optB88-vdW": -1.03, "RPBE": -0.99}}]}, {"dose": "H2O", "sum": "5/4 H2O(g) + 5/8 C2* + 2 Cl* → 5/4 CO(g) + 2 HCl(g) + 1/2 H*", "steps": [{"step": "H2O(g) → H2O*", "times": "5/4", "rev-vdW-DF2": [-0.68, 0.0, 5.3, 5.2, 5.2], "r²SCAN+rVV10": [-0.79, 0.0, 5.3, 5.2, 5.2], "optB88-vdW": [-0.69, 0.0, 5.3, 5.2, 5.2], "RPBE": [-0.29, 0.0, 5.3, 5.2, 5.2]}, {"step": "C2* → 2 C*", "times": "5/8", "rev-vdW-DF2": [0.13, 1.78, -5.2, -2.0, 0.3], "r²SCAN+rVV10": [0.1, 1.82, -5.6, -2.3, 0.1], "optB88-vdW": [0.21, 1.78, -5.1, -1.9, 0.4], "RPBE": [0.35, 1.74, -4.7, -1.5, 0.7], "bonds_at_the_saddle": "C–C 2.06 Å", "log10_prefactor": 13.7}, {"step": "H2O* → OH* + H*", "times": "1/2", "rev-vdW-DF2": [-1.43, 0.37, 9.9, 10.3, 10.5], "r²SCAN+rVV10": [-1.58, 0.37, 9.9, 10.3, 10.5], "optB88-vdW": [-1.45, 0.4, 9.5, 10.0, 10.3], "RPBE": [-1.17, 0.54, 8.1, 8.8, 9.3], "bonds_at_the_saddle": "O–H 1.19 Å", "log10_prefactor": 13.5}, {"step": "Cl* + OH* → HCl* + O*", "times": "2", "note": "Its lowest proposed path had no saddle. Any further barrier is the height of a pose on that path over the lowest one.", "rev-vdW-DF2": [1.37, 1.37, 1.0, 3.4, 5.0], "r²SCAN+rVV10": [1.51, 1.51, -0.5, 2.2, 4.0], "optB88-vdW": [1.35, 1.35, 1.2, 3.6, 5.2], "RPBE": [1.16, 1.16, 2.9, 4.9, 6.3], "log10_prefactor": 15.4}, {"step": "H2O* + O* → 2 OH*", "times": "3/4", "rev-vdW-DF2": [-0.32, 0.23, 10.3, 10.5, 10.6], "r²SCAN+rVV10": [-0.41, 0.2, 10.6, 10.8, 10.9], "optB88-vdW": [-0.34, 0.25, 10.1, 10.3, 10.5], "RPBE": [-0.06, 0.45, 7.9, 8.5, 9.0], "bonds_at_the_saddle": "O–H 1.19 Å, H–O 1.23 Å", "log10_prefactor": 12.5}, {"step": "HCl* → HCl(g)", "times": "2", "rev-vdW-DF2": [0.36, 0.36, 10.5, 11.1, 11.4], "r²SCAN+rVV10": [0.43, 0.43, 9.8, 10.4, 10.9], "optB88-vdW": [0.37, 0.37, 10.4, 11.0, 11.3], "RPBE": [-0.06, 0.0, 13.0, 13.1, 13.1], "log10_prefactor": 14.2}, {"step": "C* + O* → CO*", "times": "5/4", "rev-vdW-DF2": [1.73, 2.56, -13.8, -9.0, -5.7], "r²SCAN+rVV10": [1.88, 2.79, -16.1, -11.0, -7.4], "optB88-vdW": [1.71, 2.54, -13.5, -8.8, -5.5], "RPBE": [1.4, 2.42, -12.3, -7.8, -4.7], "bonds_at_the_saddle": "C–O 1.88 Å", "log10_prefactor": 13.5}, {"step": "CO* → CO(g)", "times": "5/4", "rev-vdW-DF2": [1.97, 1.97, -4.7, -1.1, 1.4], "r²SCAN+rVV10": [2.17, 2.17, -6.7, -2.8, -0.1], "optB88-vdW": [1.91, 1.91, -4.0, -0.5, 1.8], "RPBE": [1.45, 1.45, 0.9, 3.5, 5.3], "log10_prefactor": 16.2}]}]}, "competing_reactions": {"fastest_steps_of_each_reactant_and_ligand": {"MoCp2Cl2*": [{"step": "MoCp2Cl2* → Mo(cyclo[CCHCHCHCH])CpCl2* + H*", "note": "In DFT further bonds parted beyond its top.", "rev-vdW-DF2": [-3.82, 0.02, 13.0, 13.1, 13.1], "r²SCAN+rVV10": [-4.05, 0.02, 13.0, 13.1, 13.1], "optB88-vdW": [-3.72, 0.03, 13.0, 13.0, 13.0], "RPBE": [-3.12, 0.03, 13.0, 13.0, 13.0], "bonds_at_the_saddle": "C–H 1.42 Å", "log10_prefactor": 13.2}, {"step": "MoCp2Cl2* → MoCp2* + 2 Cl*, with no saddle by assumption", "values": "as above"}, {"step": "MoCp2Cl2* → MoCpCl2* + (Cp)*", "note": "Its top isn't a converged saddle, but is held where a learned potential's was. In DFT further bonds parted beyond its top.", "rev-vdW-DF2": [-2.91, 0.1, 11.6, 11.8, 12.0], "r²SCAN+rVV10": [-3.16, 0.11, 11.6, 11.8, 11.9], "optB88-vdW": [-2.91, 0.08, 11.9, 12.0, 12.2], "RPBE": [-2.74, 0.1, 11.7, 11.9, 12.0], "log10_prefactor": 12.7}, {"step": "MoCp2Cl2* → MoCp2Cl2(g)", "rev-vdW-DF2": [3.28, 3.28, -18.5, -12.2, -7.8], "r²SCAN+rVV10": [3.61, 3.61, -22.1, -15.1, -10.3], "optB88-vdW": [3.09, 3.09, -16.6, -10.6, -6.4], "RPBE": [0.93, 0.93, 6.5, 8.5, 9.8], "log10_prefactor": 16.6}], "H2O*": [{"step": "H2O* + O* → 2 OH*", "values": "as above"}, {"step": "H2O* → OH* + H*", "values": "as above"}, {"step": "H2O* → H2O(g)", "rev-vdW-DF2": [0.68, 0.68, 8.4, 9.4, 10.2], "r²SCAN+rVV10": [0.79, 0.79, 7.2, 8.5, 9.3], "optB88-vdW": [0.69, 0.69, 8.3, 9.4, 10.1], "RPBE": [0.29, 0.29, 12.5, 12.9, 13.1], "log10_prefactor": 15.4}], "(Cp)*": [{"step": "(Cp)* → CHCHCHCHCH*", "values": "as above"}, {"step": "(Cp)* → cyclo[CCHCHCHCH]* + H*", "rev-vdW-DF2": [-0.31, 0.75, 6.2, 7.3, 8.2], "r²SCAN+rVV10": [-0.41, 0.75, 6.2, 7.4, 8.2], "optB88-vdW": [-0.29, 0.8, 5.7, 6.9, 7.8], "RPBE": [-0.27, 0.78, 5.9, 7.1, 8.0], "bonds_at_the_saddle": "C–H 1.51 Å", "log10_prefactor": 14.0}]}, "the_precursor_alone": {"about": "One dose and purge of the precursor on the clean face at 400 °C, in rev-vdW-DF2's simulation.", "gases_given_off_less_taken_up_per_nm2": {"H2(g)": 5.6, "MoCp2Cl2(g)": -1.1}, "left_on_each_nm2": {"C2*": 5.2, "Cl*": 2.2, "C*": 0.76}, "one_of_its_routes": "MoCp2Cl2(g) → Mo(s) + 5 H2(g) + 5 C2* + 2 Cl*", "steps": [{"step": "MoCp2Cl2(g) → MoCp2Cl2*", "values": "as above"}, {"step": "MoCp2Cl2* → MoCp2* + 2 Cl*, with no saddle by assumption", "values": "as above"}, {"step": "MoCp2* → Mo(Cp)* + (Cp)*", "values": "as above"}, {"step": "Mo(Cp)* → Mo* + (Cp)*", "values": "as above"}, {"step": "(Cp)* → CHCHCHCHCH*", "times": "2", "values": "as above"}, {"step": "CHCHCHCHCH* → CHCHCCHCH* + H*", "times": "2", "values": "as above"}, {"step": "CHCHCCHCH* → CHCHCCH* + CH*", "times": "2", "values": "as above"}, {"step": "CHCHCCH* → C2H2* + CHC*", "times": "2", "values": "as above"}, {"step": "C2H2* → CHC* + H*", "times": "2", "values": "as above"}, {"step": "CHC* → C2* + H*", "times": "4", "values": "as above"}, {"step": "CH* → C* + H*", "times": "2", "values": "as above"}, {"step": "2 C* → C2*", "values": "as above"}, {"step": "2 H* → H2*, with no saddle by assumption", "times": "5", "note": "Many starts of H2* fell apart as they relaxed on the learned potential PET-MAD, so the simulation lets it split and rejoin with no saddle, beside any path that has one. DFT didn't test that.", "reaction_energy_eV": {"rev-vdW-DF2": 1.01, "r²SCAN+rVV10": 1.13, "optB88-vdW": 0.99, "RPBE": 0.95}}, {"step": "H2* → H2(g)", "times": "5", "rev-vdW-DF2": [0.4, 0.4, 10.5, 11.1, 11.6], "r²SCAN+rVV10": [0.49, 0.49, 9.5, 10.3, 10.9], "optB88-vdW": [0.35, 0.35, 11.0, 11.6, 11.9], "RPBE": [0.21, 0.21, 12.6, 12.8, 13.0], "log10_prefactor": 14.7}, {"step": "Mo* → Mo(s)", "values": "as above"}]}, "by_thermodynamics": {"about": "Each reactant's most favourable overall reaction by itself or with the film, whatever its rate, among the calculated solids and this network's gases, by rev-vdW-DF2's free energy at 300 °C.", "MoCp2Cl2": {"reaction": "20 Mo(s) + MoCp2Cl2(g) → MoCl2(s) + 10 Mo2C(s) + 5 H2(g)", "electronic energy, and free energy at 200, 300 and 400 °C with each gas at 1 bar, in eV": {"rev-vdW-DF2": [-7.6, -10.96, -11.37, -11.82], "r²SCAN+rVV10": [-6.67, -10.02, -10.44, -10.88], "optB88-vdW": [-7.22, -10.58, -10.99, -11.44], "RPBE": [-4.58, -7.94, -8.35, -8.8]}, "agreement": "The functionals agree on the sign at 300 °C, where they differ by up to 3.02 eV, or 29% of its mean size."}, "H2O": {"reaction": "1/2 Mo(s) + H2O(g) → 1/2 MoO2(s) + H2(g)", "electronic energy, and free energy at 200, 300 and 400 °C with each gas at 1 bar, in eV": {"rev-vdW-DF2": [-0.71, -0.67, -0.63, -0.59], "r²SCAN+rVV10": [-0.76, -0.72, -0.67, -0.63], "optB88-vdW": [-0.9, -0.86, -0.81, -0.77], "RPBE": [-0.23, -0.19, -0.15, -0.11]}, "agreement": "The functionals agree on the sign at 300 °C, where they differ by up to 0.66 eV, or 117% of its mean size."}}, "decomposition_in_the_gas": {"method": "Single points in Gaussian bases in our DFT code, on PBE0-D3(BJ) structures, for the single steps that a search with the learned potential OrbMol-v2 found likeliest. Saddles have transition-state theory's rates, and bonds that break without one a ceiling, from rejoining at every collision. The rates are for 10 Pa of the vapour in 100 Pa of N2, and are forward ones alone, so less is lost where the products rejoin. Surfaces, chains and routes of several steps aren't counted, and can be far faster. Against 5 measured rates of silanes' and aluminium alkyls' eliminations at high pressure, the rates were off by a mean factor of 18.1 in ωB97M-V, 19.8 in PBE0-D3(BJ) and 86.0 in r²SCAN-D4. As free-energy barriers, in ωB97M-V, 8 differences between them of over 0.2 eV (0.68 on average) were 29% off, and 100% had the right sign. So ωB97M-V missed our pass mark (tenfold, with differences under 50% off and 85% right in sign). No transition metal's rate was checked, nor the slowing at low pressure. These rates aren't in the simulation.", "MoCp2Cl2": {"fastest_at_400_°C": "MoCp2Cl2 → MoCpCl2 + Cp", "doubts": ["Some of these results are doubtful; see the notes after them."], "log10 of a ceiling on the calculated channels' forward rate per second at 200, 300 and 400 °C": {"ωB97M-V": [-5.4, -0.6, 2.7], "PBE0-D3(BJ)": [-4.4, 0.2, 3.4], "r²SCAN-D4": [-3.2, 1.2, 4.1], "ωB97M(2)": [-11.5, -5.7, -1.6], "CCSD(T)": [-9.3, -3.8, 0.0]}, "notes_on_the_results": {"doubts": ["The fastest channel, MoCp2Cl2 → MoCpCl2 + Cp, needs a change of spin, so its real rate may be lower by many powers of ten.", "ωB97M-V's energy of MoCp2Cl2 → MoCpCl2 + Cp is 35 kJ/mol below CCSD(T)'s 307 (both electronic), so the main value is unsure.", "The energy of MoCp2Cl2 → MoCpCl2 + Cp by ωB97M(2) lies 56 kJ/mol outside the other functionals' 252 to 272 (all electronic). Either side may be wrong."]}}, "H2O": {"fastest_at_400_°C": "H2O → OH + H", "log10 of a ceiling on the calculated channels' forward rate per second at 200, 300 and 400 °C": {"ωB97M-V": [-45.4, -36.0, -29.4], "PBE0-D3(BJ)": [-44.1, -35.0, -28.5], "r²SCAN-D4": [-44.1, -34.9, -28.5], "ωB97M(2)": [-45.7, -36.3, -29.6], "CCSD(T)": [-45.7, -36.3, -29.6]}}}}, "simulated_growth": {"about": "Simulated every 25 °C. Growth is the metal's atoms a nm² in the last cycle, and counts from 0.15. It's unlimited, as in chemical vapour deposition, if it's over 30 or if a dose of the precursor by itself still deposits over a quarter as much after 200 to 1,900 s of it, on the shared steps, which lack any traps or routes that this cycle's add. That deposit may then still be changing, by tenfold or more. What one reactant deposits otherwise is named at about that share, and etching is a net loss of the metal. Such rates assume an endless supply of gas. Self-limited growth needn't be saturated, since the cycle may clear the residues that stop a reactant by itself. A window is where growth is self-limited, the metal's share of the deposit is within 9 at.% of the film's, the precursor doesn't go on depositing with its residues, and no foreign solid is named. One is named only if it's favoured at the end of every dose (in unlimited growth, of the precursor's), among the elements and the incomplete set of compounds, nearly all binary, that were calculated. The face also has to hold over one atom a nm² of each of its foreign elements, even if only in whole ligands, so a solid may be favoured within a window too. Of several, the one that gains most for each of its atoms is named, though another may be more stable. All four functionals put every checked deposition from a halide, a carbonyl or RuO4 too far uphill, by about half of its enthalpy's mean size, so a lack of growth, or etching, may be false even where they agree.", "doubt": "As the precursor lands, a ligand already lets go of much of its hold on the metal, so its binding includes that, and its first barriers aren't those of the whole molecule. Whether a search finds such a form is partly chance, and can make similar precursors' binding differ by over 2 eV. The precursor's carbon has no sink in the model's main runs, so any that stays shuts the face, and limits the growth by assumption. A lack of deposition by the precursor alone, or a window's upper end, is therefore no sign that it's stable. In the other limit, if its carbon can also become graphite with no barrier, which may be too easy, the precursor alone first goes on depositing at 400 °C in rev-vdW-DF2. Only bare C atoms and chains become graphite, so any other fragments can jam the face, and delay that by over 100 K. Near or below the simulated amounts of O*, DFT's layers rebuild the face or react, so their saturation is unsure, and a real face may go on reacting.", "rev-vdW-DF2": {"outcomes": {"50 to 325 °C": "no growth of Mo, with solid C favoured", "350 to 650 °C": "no growth of Mo, with solid MoO2 favoured"}, "°C": [100, 150, 200, 250, 300, 350, 400], "Mo in a cycle": [0, 0, 0, 0, 0, 0, 0], "Mo from the precursor alone, with no sink for its carbon": [0, 0, 0, 0, 0, 0, 0], "Mo from the precursor alone, if its residues can form solids, and its carbon graphite, with no barrier": [0, 0.0066, 0.015, 0, 0.0098, 0.058, 0.26], "C left in broken ligands by its first dose": [11, 12, 12, 12, 12, 11, 11], "at_400_°C_where_the_cycles_give_no_growth": {"left_on_each_nm2": {"O*": 14}}}, "r²SCAN+rVV10": {"outcomes": {"50 to 350 °C": "no growth of Mo, with solid C favoured", "375 to 650 °C": "no growth of Mo, with solid MoO2 favoured"}, "°C": [100, 150, 200, 250, 300, 350, 400], "Mo in a cycle": [0, 0, 0, 0, 0, 0, 0], "Mo from the precursor alone, with no sink for its carbon": [0, 0, 0, 0, 0, 0, 0], "Mo from the precursor alone, if its residues can form solids, and its carbon graphite, with no barrier": [0.015, 0, 0.018, 0.13, 2.2, 16, 49], "C left in broken ligands by its first dose": [12, 12, 12, 12, 12, 12, 11], "at_400_°C_where_the_cycles_give_no_growth": {"left_on_each_nm2": {"O*": 14}}}, "optB88-vdW": {"outcomes": {"50 to 325 °C": "no growth of Mo, with solid C favoured", "350 to 650 °C": "no growth of Mo, with solid MoO2 favoured"}, "°C": [100, 150, 200, 250, 300, 350, 400], "Mo in a cycle": [0, 0, 0, 0, 0, 0, 0], "Mo from the precursor alone, with no sink for its carbon": [0, 0, 0, 0, 0, 0, 0], "Mo from the precursor alone, if its residues can form solids, and its carbon graphite, with no barrier": [0.011, 0, 0.01, 0, 0.0076, 0.042, 0.18], "C left in broken ligands by its first dose": [11, 12, 12, 11, 11, 11, 11], "at_400_°C_where_the_cycles_give_no_growth": {"left_on_each_nm2": {"O*": 14}}}, "RPBE": {"outcomes": {"50 to 375 °C": "no growth of Mo, with solid C favoured", "400 to 650 °C": "no growth of Mo, with solid Mo4O11 favoured"}, "°C": [100, 150, 200, 250, 300, 350, 400], "Mo in a cycle": [0, 0, 0, 0, 0, 0, 0], "Mo from the precursor alone, with no sink for its carbon": [0, 0, 0, 0, 0, 0, 0], "Mo from the precursor alone, if its residues can form solids, and its carbon graphite, with no barrier": [0, 0, 0, 0, 0, 0.0073, 0.057], "C left in broken ligands by its first dose": [10, 9.9, 10, 9.6, 9.0, 9.0, 9.2], "at_400_°C_where_the_cycles_give_no_growth": {"left_on_each_nm2": {"O*": 14}}}, "rev-vdW-DF2, if every adsorbate crowds every other": {"50 °C": "no growth of Mo, with solid MoC favoured", "75 to 300 °C": "no growth of Mo, with solid C favoured", "325 to 650 °C": "no growth of Mo, with solid MoO2 favoured"}, "rev-vdW-DF2, if a metal atom can join or leave the film with one halogen, as at a kink": {"50 to 325 °C": "no growth of Mo, with solid C favoured", "350 to 650 °C": "no growth of Mo, with solid MoO2 favoured"}}, "one_simulated_cycle": {"about": "Cycle 100 of rev-vdW-DF2's simulation at 400 °C, on each nm². Only the largest amounts are given.", "doses": [{"dose": "MoCp2Cl2", "gases_given_off_less_taken_up": {}, "left_after_its_purge": {"O*": 14}}, {"dose": "H2O", "gases_given_off_less_taken_up": {}, "left_after_its_purge": {"O*": 14}}]}, "simulated_window_up_to_400_°C": {"rev-vdW-DF2": "none", "r²SCAN+rVV10": "none", "optB88-vdW": "none", "RPBE": "none", "agreement": "No functional has one.", "rev-vdW-DF2, if every adsorbate crowds every other": "none", "rev-vdW-DF2, if the steps whose tops weren't found have no barrier": "none", "rev-vdW-DF2, if a metal atom can join or leave the film with one halogen, as at a kink": "none"}}